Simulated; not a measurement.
{"formula": "ScCo2Ga", "space_group": "P4/mmm", "property": "electric field gradients and quadrupole couplings", "method": {"name": "r²SCAN", "program": "dft", "known_error": "In our tests on 74 crystals, none a known magnet or with a U, 83 quadrupole couplings lay typically 10% from the measured ones, but small ones can be far off, and in four salts with nearly degenerate d orbitals Fe's Mössbauer splittings were mostly 1.6 to 3 times too large."}, "notes": ["The gradients are for atoms at rest. Vzz is the tensor's principal value of largest size. A coupling is the size of eQVzz/h, for the isotope's tabulated quadrupole moment Q (Stone, IAEA, INDC(NDS)-0833, 2021).", "The gradients are those of the magnetic state, whose order, uneven filling of the orbitals or slight distortion can give a site a gradient or an asymmetry that the structure's symmetry forbids. Where it makes a site's atoms differ, the largest is given. An NQR line leaves out the hyperfine field of that order, which would split it.", "The remaining notes are on the crystal's structure and ground state.", "r²SCAN puts the magnetic metals Cr, Fe and Co too low in energy beside many of their compounds, so one that has been made can seem unstable, most of all where that element is among its competing phases.", "r²SCAN can give a metal moments that are too large, or that the real one lacks, and can choose the wrong order."], "caution": "Some of these results are doubtful; see the notes after them.", "values": {"sites": {"Sc": {"Vzz_1e21_V_per_m2": 0.82, "asymmetry": 0.0, "isotope": "45Sc", "quadrupole_coupling_size_MHz": 4.35, "highest_NQR_line_MHz": 0.932}, "Co": {"Vzz_1e21_V_per_m2": 2.16, "asymmetry": 0.37, "isotope": "59Co", "quadrupole_coupling_size_MHz": 22.0, "highest_NQR_line_MHz": 4.64}, "Ga": {"Vzz_1e21_V_per_m2": 6.52, "asymmetry": 0.0, "Vzz_axis": "along c", "isotope": "69Ga", "quadrupole_coupling_size_MHz": 27.0, "highest_NQR_line_MHz": 13.5}}}, "structure": {"cell": {"a": 4.129, "c": 3.155}, "sites": [["Sc", "1a", 0, 0, 0], ["Co", "2e", 0, 0.5, 0.5], ["Ga", "1c", 0.5, 0.5, 0]], "relaxed_in": "r²SCAN", "starting_structure": "a calculated one from the Open Quantum Materials Database"}, "ground_state": {"method": "r²SCAN", "program": "dft", "energy_above_hull_meV_per_atom": 104, "magnetic_order": "antiferromagnetic"}, "notes_on_the_results": {"notes": ["By Löwdin's projections, Ga's p orbital along the axis of Vzz holds 0.79 electrons, and the two across it 1.01 each on average. These counts move charge from anions to cations, so they compare only between sites with like neighbours, and to about 0.03 electron. In our tests such counts followed large changes of a gradient, but not always those of about 10%.", "At Sc and Co, a coarser mesh of k-points may change the gradient by up to a quarter, or by 0.04 × 10²¹ V/m² where it is small.", "The remaining notes are on the crystal's structure and ground state.", "Another structure of this formula, one from the Materials Project in space group Fm-3m, lies 54 meV per atom below the crystal."]}, "run_times": {"this_property": ["r²SCAN single point with electric field gradients, 2 runs (8 atoms, spin-polarised): 21 s (1,690 k-points) and 42 s (3,528 k-points) on 16 vCPUs (AMD EPYC).", "r²SCAN single point (8 atoms, 810 k-points, spin-polarised): 54 s on 4 vCPUs (Intel Xeon).", "Together these used 20 vCPU-minutes."]}}